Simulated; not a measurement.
{"formula": "BaSr3Pd2O4F4", "space_group": "P4mm", "property": "orbital make-up of the electronic states", "method": {"name": "r²SCAN, with Löwdin's projections of the states", "program": "our DFT code", "known_error": "In our tests on 61 crystals, our DFT code and VASP agreed within 0.05 eV on a centre and 1 point on a share nine times in ten, but another choice of orbitals often changes a share by 10 to 60% of itself, and typically moves a centre by 0.1 eV, or by 0.3 for an early metal's d and 0.7 for a metal's p."}, "notes": ["Our DFT code projects the states on free atoms' orbitals, made orthogonal by Löwdin's method, and our own script averages over energy, so counts and shares are approximate.", "A shell's centre is the mean energy of the middle 80% of its filled states, over all its element's atoms, and its marks are the means around their 10% and 90% points. Its count includes its share of the bonds, so a formally empty shell has one too.", "What a shell has below the lowest energy that is counted, as in the 2s bands of N, O and F, is left out, so its count can be short.", "Energies are from the Fermi level, and states are counted down to −12 eV, or −17 for Ba 5p. A shell may have gaps between its marks, so its centre is a mean and needn't be a level. Weight in a distant band can pull a mark far out, and the centre too.", "Densities of states are of both spins, and are converged to about 5%, except beside narrow peaks and in dips. Those at the Fermi level are averaged over about 0.1 eV, so beside a steep edge they take in its tail.", "The rest of the states lies in shells that aren't named, such as most elements' outer s, or in no orbital, as between the atoms. Most metals' empty p shells aren't projected on, so their neighbours' counts and shares take in part of that weight.", "The empty d shells of Ba and Sr are projected on for the shares, and not for the counts.", "The d shells of Ba and Sr are wide enough to take in part of the neighbours' states, so their weight at the Fermi level can be too high.", "These states are calculated without spin–orbit coupling, which would split Ba 5p.", "The remaining notes are on the crystal's structure and ground state.", "Without a U, r²SCAN can turn an insulating oxide or halide with moments into a metal.", "r²SCAN can give a metal moments that are too large, or that the real one lacks, and can choose the wrong order."], "caution": "The crystal's structure or ground state is in some doubt; see the notes after the results.", "values": {"filled_shells": {"Ba 5p": {"electrons_per_atom": 5.9, "centre_eV": -11.65, "lower_mark_eV": -11.9, "upper_mark_eV": -10.0}, "Pd 4d": {"electrons_per_atom": 8.6, "centre_eV": -2.56, "lower_mark_eV": -5.3, "upper_mark_eV": -0.4}, "O 2p": {"electrons_per_atom": 5.1, "centre_eV": -2.95, "lower_mark_eV": -5.5, "upper_mark_eV": -0.5}, "F 2p": {"electrons_per_atom": 5.8, "centre_eV": -4.47, "lower_mark_eV": -5.0, "upper_mark_eV": -3.8}}, "states_at_the_fermi_level_per_eV_per_atom": 0.22, "mean_states_per_eV_per_atom_in_ranges_from_the_fermi_level": {"−1.5 to 0 eV": 0.5, "−0.3 to 0 eV": 0.55, "0 to 0.3 eV": 0.072, "0 to 1.5 eV": 0.083}, "shares_at_the_fermi_level_percent": {"Pd 4d": 51, "O 2p": 42, "Sr 4d": 2, "the rest": 3}, "states_at_the_fermi_level_per_eV_per_atom_of_its_element": {"Ba 5d": 0.012, "Sr 4d": 0.025, "Pd 4d": 0.8, "O 2p": 0.33, "F 2p": 0.003}}, "structure": {"cell": {"a": 4.071, "c": 13.107}, "sites": [["Ba", "1a", 0, 0, 0], ["Sr", "1a", 0, 0, 0.2789], ["Sr", "1b", 0.5, 0.5, 0.4983], ["Sr", "1b", 0.5, 0.5, 0.7647], ["Pd", "1a", 0, 0, 0.6264], ["Pd", "1b", 0.5, 0.5, 0.1349], ["O", "2c", 0.5, 0, 0.1524], ["O", "2c", 0.5, 0, 0.6334], ["F", "2c", 0.5, 0, 0.3903], ["F", "2c", 0.5, 0, 0.8739]], "relaxed_in": "r²SCAN", "starting_structure": "a calculated one from the Alexandria database"}, "ground_state": {"method": "r²SCAN", "program": "our DFT code", "energy_above_hull_meV_per_atom": 63, "magnetic_order": "ferromagnetic", "kind_of_order_is_decided_in_this_method": false}, "notes_on_the_results": {"notes": ["Within 1.5 eV of the Fermi level the density of states, per eV and atom and averaged over about 0.1 eV, is highest (0.86) at −0.30 eV. It stays above half of that from −0.68 to −0.12 eV. Within 1.5 eV of the Fermi level it is lowest (0.037) at +0.25 eV.", "The remaining notes are on the crystal's structure and ground state.", "The magnetic order is undecided, since the lowest states are too close to rank with confidence."]}, "run_times": {"this_property": ["Our DFT code, r²SCAN single point with density of states, 2 runs (14 atoms, 243 k-points, 1,280-point k-mesh for the density of states, spin-polarised): 65 to 67 s each on 16 vCPUs (AMD EPYC).", "Of these, the runs added for the analysis of the shells (methods run: r²SCAN) used 18 vCPU-minutes.", "Of these, the runs added for the analysis of the Fermi level (methods run: r²SCAN) used 17 vCPU-minutes.", "A calculation may also rest on runs that weren't added for it."]}}